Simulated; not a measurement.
{"formula": "Ga4SnSe7", "space_group": "Pc", "property": "an insulator's quasiparticle gap, as photoemission measures it", "method": {"name": "G₀W₀, starting from the crystal as relaxed in r²SCAN+rVV10", "program": "dft", "settings": {"start": "HSE06"}, "as_run": ["G₀W₀ from HSE06, by the DFT code, on the structure that r²SCAN+rVV10 relaxed in the DFT code, with the screening's full dependence on frequency and without spin–orbit coupling or phonons."], "by_quantity": ["band gap, least direct gap: G₀W₀ from HSE06"], "in_general": "One step of many-body perturbation theory corrects a starting functional's band edges for screened exchange and correlation. Excitons, phonons and spin–orbit coupling, which usually lower absorption edges, are left out. Started from r²SCAN it averaged 0.1 eV above 24 simple solids' measured gaps, and started from HSE06 0.3, scattering by 0.2. From r²SCAN, shallow filled d levels left gaps too narrow, by 1.4 eV in CuCl and 0.5 in ZnO, probably partly because our basis is incomplete. The DFT code calculates the quasiparticle levels. Our own scripts extrapolate them in plane waves and k-points, interpolate the corrections onto the crystal's denser bands, and for heavy atoms may estimate spin–orbit coupling from its effect in r²SCAN."}, "notes": ["G₀W₀ from HSE06, by the DFT code, on the structure that r²SCAN+rVV10 relaxed in the DFT code, with the screening's full dependence on frequency and without spin–orbit coupling or phonons."], "caution": "Some of these results are doubtful; see the notes after them.", "values": {"band_gap_by_G₀W₀_from_HSE06_in_eV": 3.17, "least_direct_gap_by_G₀W₀_from_HSE06_in_eV": 3.26, "excess_of_the_least_direct_gap_over_the_band_gap_by_G₀W₀_from_HSE06_in_eV": 0.09}, "structure": {"cell": {"a": 7.592, "b": 6.676, "c": 13.044, "beta": 106.78}, "sites": [["Ga", "2a", 0, 0.0614, 0], ["Ga", "2a", 0.2489, 0.4238, 0.5076], ["Ga", "2a", 0.3726, 0.2476, 0.2429], ["Ga", "2a", 0.5031, 0.073, 0.0028], ["Sn", "2a", 0.847, 0.3685, 0.1936], ["Se", "2a", 0.0909, 0.0583, 0.194], ["Se", "2a", 0.2115, 0.2444, 0.9232], ["Se", "2a", 0.3727, 0.413, 0.695], ["Se", "2a", 0.487, 0.2683, 0.4393], ["Se", "2a", 0.6096, 0.0537, 0.1965], ["Se", "2a", 0.7293, 0.2676, 0.9535], ["Se", "2a", 0.9539, 0.2745, 0.4344]], "relaxed_in": "r²SCAN+rVV10", "starting_structure": "a measured one from the Crystallography Open Database"}, "notes_on_the_results": {"notes": ["Band gap by G₀W₀: 3.17 eV, indirect, from the zone-boundary point k = (0.5, 0, 0) to Γ. The least direct gap is 3.26 eV, at Γ. Here k is in the reciprocal axes of the conventional cell.", "In HSE06, G₀W₀'s two edge states lie 2.59 eV apart. With bare exact exchange in place of HSE06's exchange and correlation they would lie 7.9 eV apart, so screening takes back 4.7 eV. The quasiparticles' weights Z are 0.79 at the top and 0.81 at the bottom.", "Convergence: 12 k-points, with the screening and the empty bands cut off at 100 eV, give an unconverged 3.19 eV. Extrapolating the mesh, from 4 and 12 points, changes that by 0.00 eV. Extrapolating the basis, by runs with harder PAW files and cutoffs of up to 260 eV on a coarser mesh, from r²SCAN, and by a remainder that is fitted to higher cutoffs in small cells, changes it by −0.02 eV. An edge lies between the mesh's points, where the correction is interpolated. The numerical error is about ±0.05 eV, mostly from the basis.", "Spin–orbit coupling narrows r²SCAN's gap by 0.02 eV."], "on_the_method": {"caveats": ["An edge lies between the mesh's points, where the correction is interpolated. The numerical error is about ±0.05 eV, mostly from the basis."], "uncertainty_of_the_calculation": {"band gap": "0.05 eV"}}}, "run_times": {"this_calculation": ["G₀W₀@HSE06 quasiparticle energies with their ground state (24 atoms, 4 k-points, 1,615 bands, 100 eV screening cutoff): 2.4 min on 16 vCPUs (AMD EPYC).", "G₀W₀@HSE06 quasiparticle energies with their ground state (24 atoms, 12 k-points, 1,615 bands, 100 eV screening cutoff): 5.0 min on 60 vCPUs (AMD EPYC).", "G₀W₀@r²SCAN quasiparticle energies with their ground state (24 atoms, 2 k-points, 1,615 bands, 100 eV screening cutoff): 38 s on 4 vCPUs (AMD EPYC).", "G₀W₀@r²SCAN quasiparticle energies with their ground state (24 atoms, 2 k-points, 1,764 bands, 105 eV screening cutoff): 50 s on 16 vCPUs (Intel Xeon).", "G₀W₀@r²SCAN quasiparticle energies with their ground state, 2 runs (24 atoms, 2 k-points): 2.8 min (3,264 bands, 165 eV screening cutoff) and 5.7 min (6,243 bands, 260 eV screening cutoff) on 60 vCPUs.", "r²SCAN+rVV10 single point with band energies (24 atoms, 18 k-points, bands at 5 k-points): 11 s on 16 vCPUs (AMD EPYC).", "r²SCAN single point (24 atoms, 18 k-points): 22 s on 4 vCPUs (AMD EPYC).", "r²SCAN single point (24 atoms, 72 k-points): 27 s on 16 vCPUs (AMD EPYC).", "r²SCAN single point with band energies, 2 runs (24 atoms, 18 k-points): 24 s (bands at 21 k-points) and 36 s (bands at 68 k-points) on 16 vCPUs (AMD EPYC).", "r²SCAN single point with band energies (24 atoms, 18 k-points, bands at 1 k-point): 20 s on 4 vCPUs (AMD EPYC).", "r²SCAN+SOC single point with band energies (24 atoms, 18 k-points, with a search for the band edges over many further k-points): 60 s on 16 vCPUs (AMD EPYC).", "Together these used 15 vCPU-hours."]}}